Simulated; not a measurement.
{"formula": "CsHF2", "space_group": "I4/mcm", "property": "large polarons", "method": {"name": "r²SCAN, by Fröhlich's model and Feynman's solution of it, from the band masses, the Born charges and the vibrations at Γ", "program": "dft", "known_error": "In our tests on six simple semiconductors and halides, the electrons' coupling lay within 20% of the value that follows from measurements in five (listed by Devreese, arXiv:cond-mat/0004497) and was half of it in CuCl (whose measured phonon we took from memory), and holes, edges of d or f bands and compounds of Pb, Bi or Po weren't tested."}, "notes": ["Masses are in electron masses, at the polar phonons' energy from each band edge, and α is the Fröhlich coupling. The model leaves out short-range forces, which can trap a carrier whatever its α.", "Here k is in the reciprocal vectors of the cell that is given.", "The remaining notes are on the crystal's structure and ground state.", "The gap of a halide in r²SCAN is typically 25 to 35% too narrow, by our tests."], "values": {"electron_frohlich_coupling": 4.92, "electron_polaron_binding_meV": 237, "electron_polaron_mass_m_e": 2.0, "hole_frohlich_coupling": 12.7, "hole_polaron_binding_meV": null, "hole_polaron_mass_m_e": null, "mean_longitudinal_polar_phonon_meV": 45}, "structure": {"cell": {"a": 6.116, "c": 7.815}, "sites": [["Cs", "4a", 0, 0, 0.25], ["H", "4d", 0, 0.5, 0], ["F", "8h", 0.1316, 0.6316, 0]], "relaxed_in": "r²SCAN", "starting_structure": "a calculated one from the Materials Project"}, "ground_state": {"method": "r²SCAN", "program": "dft", "energy_above_hull_meV_per_atom": 0, "magnetic_order": "none"}, "notes_on_the_results": {"notes": ["ε∞ is 2.06 and ε₀ is 7.04, and 1/ε∞ − 1/ε₀, as a mean over directions, is 0.342. The longitudinal polar modes that screen most lie between 21 and 197 meV. One mean stands for them only roughly.", "Electrons, at Γ: the conductivity mass is 0.52, and α uses ⟨√m⟩² = 0.52. Summed over the polar modes, α is 4.92, and with a mean phonon of 45 meV the length √(ħ/2mω) is 12.8 Å. The polaron is bound by 237 meV, and its mass is 2.0.", "Holes, at Γ: the conductivity mass is 3.5, and α uses ⟨√m⟩² = 3.5. Summed over the polar modes, α is 12.74, and with a mean phonon of 45 meV the length √(ħ/2mω) is 4.9 Å. The polaron is bound by 912 meV, and its mass is 1400. The polaron's binding and mass count as no value, since so strongly coupled a carrier may well trap itself and hop, which a large polaron's model doesn't describe. Another valley at the zone-boundary point k = (0.5, 0.5, 0), 0.11 eV further from the gap, is left out."]}, "run_times": {"this_property": ["r²SCAN DFPT Γ-point phonons, permittivity and Born charges with their ground state (8 atoms, 75 k-points, further k-points of its own for the field's response): 32 s on 4 vCPUs (Intel Xeon).", "r²SCAN single point with band energies, 4 runs (8 atoms, 75 k-points): from 7 s (bands at 11 k-points) to 8 s (bands at 19 k-points) on 4 vCPUs (Intel Xeon), summing to 30 s.", "Together these used 4.1 vCPU-minutes."]}}